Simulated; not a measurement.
{"material": "amorphous Al₃₆Zr₃₃Hf₃₁ oxide", "family": "amorphous high-κ oxides", "design": {"base": "Al", "second": "Zr", "second_percent": 33, "third": "Hf", "third_percent": 31, "fourth": null, "fourth_percent": 0, "nitrogen": 0}, "nominal_atomic_percent": {"Al": 12.77, "Hf": 10.99, "O": 64.54, "Zr": 11.7}, "method": "One cell of this glass, which learned potentials quenched from the melt and DFT then relaxed. One cell's values scatter about the glass's. Springs kept the hot anions from pairing. So fast a quench leaves more disorder than a real glass has, and the composition may really crystallise or unmix. VASP then calculated the cells in r²SCAN+rVV10 at one k-point, without spin. A cell counts as relaxed if no force is over 0.15 eV/Å. A learned potential proposes how the ions follow a strain or a field, and directions in which it slides are pinned. That can leave one cell's modulus a fifth too high. The moduli are Voigt's averages, an upper bound. Neighbours are counted within 1.32 times the cation's usual distance to its three nearest anions, and their means are over the cations. The mean bond length averages each kind of bond's median. The formation energy is from the elements' crystals and molecules, whose runs had their own cutoff and k-meshes, with no correction. The electrons' responses are plain r²SCAN's. The spectrum is of independent electrons on a finer mesh, with the empty bands raised by HSE06's shift. Tauc's line is fitted where α is 30,000 to 200,000 per cm, and no gap is given where it ends well below the cells' lowest transitions. The index is at 633 nm, from ε∞ in a finite field, with that spectrum's dispersion.", "check_against_measurements": {"summary": "Against measurements on dense films and bulk glasses of oxides and oxynitrides, this method's mean error, and its root-mean-square error in a change, were: density 1% low and 5% (45 cases); Young's modulus 18% low and 21% (29 cases); index 1% high and 3% (34 cases); dielectric constant κ 3% low and 37% (76 cases); Tauc gap 13% low and 23% (31 cases, and 1 with no value). Over amorphous materials of all sorts, they were 1% high and 2% for 50 bond lengths, and 1% high and 13% for 53 coordination numbers. No formation energy or thermal conductivity was compared.", "properties": {"density": {"bar": "met", "least_change_taken_as_resolved": "12%"}, "Young's modulus": {"bar": "missed, with an error in a change of 21% (23% among films), against a bar of 11% and 64% for predicting no change", "least_change_taken_as_resolved": "26%"}, "refractive index": {"bar": "missed, with an error in a change of 4.1% among films, against a bar of 3.5% and 19% for predicting no change", "least_change_taken_as_resolved": "7%"}, "dielectric constant κ": {"bar": "missed, with an error in a change of 37% (45% among films), against a bar of 15% and 90% for predicting no change", "least_change_taken_as_resolved": "57%"}, "Tauc gap": {"bar": "missed, with an error in a change of 23%, against a bar of 9% and 39% for predicting no change", "least_change_taken_as_resolved": "26%"}, "mean bond length": {"bar": "missed, with an error in a change of 2.7% among films, against a bar of 2% and 22% for predicting no change", "least_change_taken_as_resolved": "4%"}, "mean coordination number": {"bar": "missed, with an error in a change of 13% (15% among films), against a bar of 10% and 69% for predicting no change", "least_change_taken_as_resolved": "17%"}}}, "known_limit": "In the comparison with measurements, five of nine films with much La or Zr had a calculated κ of 1.6 to 1.8 times the measured one, though two of LaLuO₃ had a third too little. So a rise in κ that comes from adding either may not be real.", "atoms_in_the_cell": {"Al": 12, "Hf": 11, "O": 62, "Zr": 11}, "density_g_per_cm3": 6.269, "youngs_modulus_gpa": 152.417, "mean_coordination": 5.794, "mean_bond_length_angstrom": 2.038, "formation_energy_ev_per_atom": -3.532, "bulk_modulus_gpa": 119.305, "shear_modulus_gpa": 59.211, "failures": [], "structure_from_the_learned_potential": {"cubic_cell_side_angstrom": 10.424, "positions_angstrom": {"Al": [[0.833, 0.698, 1.233], [4.683, 1.375, 7.947], [6.336, 9.795, 5.906], [6.671, 2.548, 2.331], [1.753, 7.278, 7.124], [8.037, 3.574, 7.768], [10.407, 3.955, 5.725], [2.807, 3.894, 4.321], [6.86, 7.094, 1.264], [10.103, 5.502, 8.425], [9.74, 3.936, 3.215], [5.415, 1.499, 0.074]], "Hf": [[10.205, 7.027, 2.302], [2.956, 7.812, 1.05], [1.885, 4.386, 0.637], [4.928, 6.217, 6.124], [8.574, 4.475, 0.637], [7.89, 6.422, 4.802], [2.953, 9.659, 8.943], [9.033, 1.157, 4.256], [10.271, 8.9, 9.591], [2.607, 8.128, 4.479], [9.639, 8.924, 5.852]], "O": [[8.028, 10.061, 5.281], [4.056, 5.327, 7.933], [2.969, 2.147, 4.541], [1.588, 6.404, 0.547], [7.158, 1.064, 10.403], [9.919, 0.475, 10.24], [5.142, 1.586, 1.77], [3.745, 8.058, 9.725], [6.914, 8.775, 1.864], [1.695, 9.527, 0.274], [3.324, 7.491, 6.412], [6.686, 6.418, 2.997], [0.871, 2.789, 6.913], [6.35, 3.686, 7.374], [1.525, 0.735, 8.347], [9.403, 5.102, 4.47], [6.412, 4.061, 1.082], [2.586, 10.067, 4.739], [9.331, 4.564, 7.085], [0.124, 0.303, 5.469], [6.248, 7.875, 5.305], [1.242, 5.755, 7.722], [1.614, 7.541, 2.864], [9.938, 0.482, 2.466], [3.972, 4.801, 0.379], [2.324, 0.869, 2.085], [4.177, 6.822, 4.133], [8.838, 2.068, 8.207], [10.203, 4.353, 9.772], [0.934, 7.831, 5.651], [8.5, 6.301, 1.278], [6.255, 6.273, 7.635], [5.163, 2.711, 9.27], [9.805, 8.567, 1.155], [8.027, 9.128, 9.83], [7.712, 4.44, 9.267], [7.484, 0.987, 2.808], [3.628, 10.355, 7.155], [9.377, 9.611, 7.789], [5.613, 3.392, 3.496], [3.737, 9.054, 2.667], [7.828, 2.514, 5.199], [10.374, 2.763, 4.317], [5.364, 10.127, 4.434], [0.908, 2.429, 0.644], [2.927, 4.346, 2.629], [6.495, 6.632, 10.048], [9.469, 7.014, 9.032], [2.119, 3.569, 9.17], [8.568, 7.298, 6.512], [6.53, 5.097, 5.286], [6.651, 9.196, 7.598], [4.559, 0.365, 9.489], [9.22, 7.813, 3.884], [4.824, 7.015, 1.615], [1.365, 8.47, 8.287], [3.625, 2.398, 7.0], [6.151, 1.047, 6.932], [1.588, 4.644, 5.338], [0.101, 4.846, 1.961], [4.074, 4.443, 5.477], [8.425, 3.261, 2.283]], "Zr": [[8.292, 10.228, 1.312], [7.757, 0.314, 8.492], [0.428, 2.23, 9.038], [3.769, 0.728, 3.232], [7.507, 7.539, 8.427], [4.885, 5.011, 2.216], [5.965, 3.08, 5.537], [2.09, 1.004, 6.199], [5.564, 4.8, 9.229], [2.609, 4.138, 7.254], [5.533, 8.278, 3.373]]}}, "structure_relaxed_by_dft": {"cubic_cell_side_angstrom": 10.429, "positions_angstrom": {"Al": [[0.833, 0.696, 1.234], [4.684, 1.372, 7.944], [6.336, 9.804, 5.906], [6.671, 2.544, 2.337], [1.753, 7.28, 7.123], [8.036, 3.582, 7.772], [10.404, 3.954, 5.733], [2.801, 3.898, 4.322], [6.864, 7.088, 1.273], [10.108, 5.506, 8.434], [9.743, 3.925, 3.22], [5.426, 1.508, 0.066]], "Hf": [[10.228, 7.019, 2.283], [2.952, 7.83, 1.056], [1.878, 4.393, 0.626], [4.934, 6.216, 6.122], [8.579, 4.473, 0.644], [7.897, 6.427, 4.799], [2.966, 9.663, 8.941], [9.038, 1.157, 4.254], [10.286, 8.898, 9.59], [2.618, 8.137, 4.481], [9.639, 8.925, 5.853]], "O": [[8.03, 10.063, 5.279], [4.055, 5.328, 7.93], [2.96, 2.154, 4.55], [1.558, 6.427, 0.567], [7.167, 1.066, 10.402], [9.935, 0.474, 10.248], [5.146, 1.595, 1.761], [3.749, 8.059, 9.735], [6.932, 8.771, 1.87], [1.707, 9.537, 0.277], [3.323, 7.479, 6.408], [6.685, 6.414, 3.002], [0.863, 2.793, 6.918], [6.349, 3.698, 7.378], [1.528, 0.725, 8.346], [9.397, 5.083, 4.48], [6.421, 4.068, 1.095], [2.59, 10.079, 4.74], [9.336, 4.568, 7.093], [0.119, 0.299, 5.472], [6.256, 7.879, 5.299], [1.242, 5.759, 7.733], [1.622, 7.554, 2.872], [9.944, 0.471, 2.467], [3.964, 4.819, 0.382], [2.324, 0.888, 2.086], [4.191, 6.816, 4.126], [8.837, 2.077, 8.222], [10.221, 4.368, 9.786], [0.941, 7.855, 5.654], [8.505, 6.301, 1.287], [6.253, 6.281, 7.644], [5.161, 2.719, 9.27], [9.822, 8.569, 1.149], [8.044, 9.139, 9.832], [7.723, 4.446, 9.275], [7.481, 0.984, 2.809], [3.636, 10.354, 7.152], [9.385, 9.617, 7.794], [5.607, 3.377, 3.505], [3.738, 9.067, 2.663], [7.843, 2.521, 5.205], [10.383, 2.755, 4.323], [5.358, 10.128, 4.436], [0.903, 2.435, 0.645], [2.92, 4.356, 2.632], [6.504, 6.634, 10.063], [9.475, 7.02, 9.034], [2.12, 3.564, 9.176], [8.564, 7.304, 6.516], [6.533, 5.1, 5.292], [6.657, 9.202, 7.598], [4.566, 0.368, 9.494], [9.239, 7.798, 3.883], [4.829, 7.028, 1.613], [1.376, 8.467, 8.294], [3.618, 2.396, 7.012], [6.154, 1.054, 6.923], [1.582, 4.647, 5.343], [0.093, 4.839, 1.963], [4.071, 4.442, 5.475], [8.427, 3.252, 2.29]], "Zr": [[8.3, 10.224, 1.311], [7.77, 0.316, 8.491], [0.43, 2.222, 9.046], [3.77, 0.742, 3.238], [7.508, 7.545, 8.441], [4.876, 5.022, 2.222], [5.969, 3.083, 5.54], [2.083, 1.003, 6.2], [5.569, 4.813, 9.222], [2.606, 4.144, 7.259], [5.539, 8.286, 3.369]]}}, "run_times": ["melt and quench on the learned potential PET-MAD-S 1.6 (with VASP's single points, to correct its pressure), 6 runs (96 to 104 atoms): 4,998 to 7,477 s each on 4 vCPUs (AMD EPYC).", "r²SCAN+rVV10 relaxation in VASP, 6 runs (96 to 104 atoms): 308 to 840 s each on 16 vCPUs (AMD EPYC, Intel Xeon).", "r²SCAN response to a field in VASP, 4 runs (96 to 104 atoms): 979 to 2,296 s each on 16 vCPUs (AMD EPYC, Intel Xeon).", "r²SCAN+rVV10 force constants in VASP, 4 runs (96 to 104 atoms): 503 to 751 s each on 16 vCPUs (AMD EPYC, Intel Xeon).", "r²SCAN+rVV10 elastic constants in VASP, 6 runs (96 to 104 atoms): 718 to 1,347 s each on 16 vCPUs (AMD EPYC, Intel Xeon).", "HSE06 levels in VASP, 4 runs (96 to 104 atoms): 165 to 339 s each on 16 vCPUs (AMD EPYC, Intel Xeon).", "r²SCAN optical spectrum in VASP, 4 runs (96 to 104 atoms): 488 to 2,161 s each on 16 vCPUs (AMD EPYC)."]}